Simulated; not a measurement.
{"formula": "CuAs3O8", "space_group": "C2/m", "property": "Seebeck coefficient against doping and temperature", "of": {"carriers": "holes"}, "method": {"name": "Boltzmann equation at a constant relaxation time, on HSE06's bands with spin–orbit coupling", "program": "The DFT code and BoltzTraP2 26.3.1", "known_error": "In our tests on five undoped semimetals at 300 K, it had the wrong sign in two, and missed the measured coefficients by 8 to 79 μV/K, while it gave another, Fe₂VAl, a false gap of about 1 eV. In later tests with the DFT code on ScAs and WSi₂, whose bands overlap by over 1 eV, it had the right signs, and missed their small coefficients by up to 7 μV/K. In our tests on 16 doped crystals with gaps under 1 eV in r²SCAN, it missed 66 measured coefficients by 20 μV/K in the median, and nine in ten by under 70. Our tests had bands that were fitted to HSE06's levels at fewer k-points."}, "notes": ["Each mass is that of one parabolic band with as many holes and the same conductivity or Seebeck coefficient. Those are of the holes alone, and count the undoped crystal's own among them.", "The values without an axis are for grains of all orientations side by side. In so low a symmetry the axes are the conductivity's principal ones, which are found anew at each doping and temperature.", "While one sign of carrier conducts, the coefficient depends on how the relaxation time changes with energy, and not on its length. The second set of values has scattering in proportion to the density of states, which in doped crystals missed measurements by more, nearly always falling short, and sometimes had the wrong sign.", "Doping only moves the Fermi level in the static crystal's bands, which is crude at 10²¹ per cm³. Phonon drag and polarons are left out, and whether the crystal can be so doped or so heated isn't calculated.", "The remaining notes are on the crystal's structure and ground state.", "r²SCAN binds monovalent Cu in oxides too weakly against divalent Cu and the metal, by about 0.1 eV for each Cu atom in our test against measurement. So it makes Cu₂O unstable against CuO and Cu, though the real one is stable.", "r²SCAN puts Cu's and Ag's filled d levels too high, so such a compound's gap is typically 0.8 to 1.5 eV too narrow, and can close."], "caution": "Some of these results are doubtful; see the notes after them.", "structure": {"cell": {"a": 8.058, "b": 5.256, "c": 7.549, "beta": 98.7}, "sites": [["Cu", "2a", 0, 0, 0], ["As", "2c", 0, 0, 0.5], ["As", "4i", 0.3257, 0, 0.2958], ["O", "4i", 0.2212, 0, 0.4775], ["O", "4i", 0.2253, 0, 0.0906], ["O", "8j", 0.0401, 0.2421, 0.6785]], "relaxed_in": "r²SCAN", "starting_structure": "a calculated one from the Open Quantum Materials Database"}, "values": {"net_doping_per_cm3": [1e+18, 1e+19, 1e+20, 1e+21], "seebeck_coefficient_microvolt_per_K": {"300 K": [777, 578, 380, 181], "600 K": [786, 611, 413, 210], "900 K": [-439, 386, 418, 218]}, "seebeck_coefficient_with_scattering_by_density_of_states_microvolt_per_K": {"300 K": [763, 564, 367, 176], "600 K": [126, 613, 425, 227], "900 K": [-559, -545, 351, 238]}, "seebeck_coefficient_by_axis_microvolt_per_K": {"best conducting": {"300 K": [763, 565, 366, 165], "600 K": [785, 594, 396, 193], "900 K": [-499, 514, 405, 202]}, "second": {"300 K": [797, 598, 400, 201], "600 K": [786, 626, 428, 225], "900 K": [-474, 294, 427, 228]}, "third": {"300 K": [784, 585, 387, 191], "600 K": [787, 625, 427, 226], "900 K": [-216, 326, 431, 232]}}, "conductivity_over_relaxation_time_1e18_per_ohm_m_s": {"300 K": [0.0045, 0.045, 0.45, 4.2], "600 K": [0.0034, 0.034, 0.34, 3.2], "900 K": [0.037, 0.032, 0.27, 2.5]}, "conductivity_over_relaxation_time_by_axis_1e18_per_ohm_m_s": {"best conducting": {"300 K": [0.0072, 0.072, 0.71, 6.5], "600 K": [0.0048, 0.047, 0.47, 4.3], "900 K": [0.057, 0.038, 0.34, 3.2]}, "second": {"300 K": [0.0038, 0.038, 0.38, 3.8], "600 K": [0.0034, 0.033, 0.33, 3.2], "900 K": [0.033, 0.037, 0.28, 2.7]}, "third": {"300 K": [0.0025, 0.025, 0.25, 2.4], "600 K": [0.0021, 0.021, 0.21, 2.0], "900 K": [0.02, 0.023, 0.17, 1.7]}}, "undoped_seebeck_coefficient_microvolt_per_K": {"600 K": -701, "900 K": -497}, "undoped_seebeck_coefficient_with_scattering_by_density_of_states_microvolt_per_K": {"600 K": -787, "900 K": -525}, "undoped_seebeck_coefficient_by_axis_microvolt_per_K": {"best conducting": {"600 K": -751, "900 K": -528}, "second": {"600 K": -739, "900 K": -508}, "third": {"600 K": -475, "900 K": -378}}, "undoped_conductivity_over_relaxation_time_1e18_per_ohm_m_s": {"600 K": 0.0015, "900 K": 0.052}, "undoped_conductivity_over_relaxation_time_by_axis_1e18_per_ohm_m_s": {"best conducting": {"600 K": 0.0023, "900 K": 0.084}, "second": {"600 K": 0.0014, "900 K": 0.048}, "third": {"600 K": 0.00075, "900 K": 0.026}}, "undoped_carriers_of_each_sign_per_cm3": {"600 K": 3e+16, "900 K": 1.1e+18}, "fermi_level_below_the_valence_band_top_eV": {"300 K": [-0.18, -0.12, -0.06, 0.01], "600 K": [-0.4, -0.28, -0.16, -0.04], "900 K": [-0.59, -0.46, -0.28, -0.09]}, "conductivity_mass_in_electron_masses": {"300 K": [6.2, 6.2, 6.3, 6.6], "600 K": [8.3, 8.3, 8.4, 8.9], "900 K": [11, 11, 11, 11]}, "seebeck_mass_in_electron_masses": {"300 K": [9.0, 9.0, 8.9, 8.1], "600 K": [5.8, 5.8, 5.7, 5.3], "900 K": [4.1, 4.1, 4.1, 3.7]}, "highest_power_factor_over_relaxation_time_1e10_W_per_m_K2_s": {"300 K": 14, "600 K": 14, "900 K": 12}, "doping_at_that_power_factor_per_cm3": {"300 K": 1e+21, "600 K": 1e+21, "900 K": 1e+21}, "seebeck_coefficient_at_that_power_factor_microvolt_per_K": {"300 K": 184, "600 K": 210, "900 K": 218}, "gap_of_these_bands_eV": 0.96}, "ground_state": {"method": "r²SCAN", "program": "dft", "energy_above_hull_meV_per_atom": 100, "magnetic_order": "none"}, "notes_on_the_results": {"notes": ["The holes are so heavy that they may hop rather than move in bands, which the calculation assumes.", "HSE06's levels were calculated at every k-point. A rough fit to them, from r²SCAN's bands, served only to choose the first of those k-points.", "The bands have a gap of 0.96 eV, against a gap of 0.13 eV in r²SCAN with spin–orbit coupling. HSE06 was made self-consistent on a thin k-mesh, which can widen a narrow gap by about 0.05 eV.", "Within 0.3 eV of their top, the valence bands have maxima at a point near k = (0, 0.33, 0.5) (2 valleys). Here k is in the reciprocal axes of the conventional cell. Valleys with a barrier of under 15 meV between them count as one. Where two bands cross, the interpolation can make the crossing look like a valley.", "The sums count the calculated bands' states within 1.2 eV of the band edges, with BoltzTraP2's limit on the Fermi function's argument (fd._FD_XMAX) set to 60. For the second set, our script finds the mean squared velocity at each energy in bins of 0.005 meV, on up to eight randomly shifted k-meshes.", "BoltzTraP2 interpolated the bands from 219 k-points that symmetry leaves distinct, and misses further points near the edges by about 1 meV. As a check, the sums were repeated with those further points in the interpolation, with other random shifts. That changes the given tables of Seebeck coefficients and conductivities by 1% or less, with a coefficient's size taken as at least 86 μV/K and at most 500.", "The undoped crystal's own electrons and holes change the coefficient by 10 μV/K or more up to 10¹⁸ per cm³ at 600 K and up to 10¹⁹ at 900 K, and the second set's often at heavier doping and lower temperature too. Those values, of which some even have their sign reversed, hang on the gap, and on giving electrons and holes the same relaxation time.", "The undoped values hang on the gap, and the coefficient above all on the assumption that electrons and holes have the same relaxation time. At 600 K they hold only for a perfect crystal, since a real one's defects can outnumber so few carriers. At 300 K so few carriers cross the gap that they aren't given.", "The highest power factor is sought among the dopings of 10¹⁷ to 10²¹ per cm³ that give the coefficient the carriers' own sign, and leave the Fermi level within 0.5 eV of the gap. At 600 and 900 K it is still rising at one of those limits.", "The remaining notes are on the crystal's structure and ground state.", "The crystal's relaxation moved far from the starting structure."]}, "run_times": {"this_property": ["r²SCAN+SOC single point with band energies, 7 runs (12 atoms, 120 k-points): from 18 s (bands at 11 k-points) to 40 s (bands at 96 k-points) on 16 vCPUs, summing to 3.1 min.", "Gaussian-process model of a hybrid's correction to the bands, 5 runs: 1 to 2 s each on 4 vCPUs (AMD EPYC), summing to 8 s.", "HSE06+SOC single point with band energies, 4 runs (12 atoms, 24 k-points, light settings): from 47 s to 2.4 min (both of those: bands at 14 k-points) on 16 vCPUs (Intel Xeon), summing to 6.5 min.", "HSE06+SOC single point with band energies, 2 runs (12 atoms, 24 k-points, light settings): 10 min (bands at 165 k-points) and 13 min (bands at 166 k-points) on 16 vCPUs (Intel Xeon).", "BoltzTraP2, band interpolation and Boltzmann transport, 2 runs (12 atoms, 5 bands): 9 s (219 irreducible k-points) and 15 s (259 irreducible k-points) on 4 vCPUs (AMD EPYC).", "BoltzTraP2, band interpolation and search for valleys (12 atoms, 5 bands, 219 irreducible k-points): 3 s on 4 vCPUs (AMD EPYC).", "Together these used 8.7 vCPU-hours."]}}